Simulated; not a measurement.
{"formula": "KSc(SO4)2", "space_group": "P-3m1", "property": "orbital make-up of the electronic states", "method": {"name": "r²SCAN, with Löwdin's projections of the states", "program": "our DFT code", "known_error": "In our tests on 61 crystals, our DFT code and VASP agreed within 0.05 eV on a centre and 1 point on a share nine times in ten, but another choice of orbitals often changes a share by 10 to 60% of itself, and typically moves a centre by 0.1 eV, or by 0.3 for an early metal's d and 0.7 for a metal's p."}, "notes": ["Our DFT code projects the states on free atoms' orbitals, made orthogonal by Löwdin's method, and our own script averages over energy, so counts and shares are approximate.", "A shell's centre is the mean energy of the middle 80% of its filled states, over all its element's atoms, and its marks are the means around their 10% and 90% points. Its count includes its share of the bonds, so a formally empty shell has one too.", "What a shell has below the lowest energy that is counted, as in the 2s bands of N, O and F, is left out, so its count can be short.", "Energies are from the valence-band top, and states are counted down to −12 eV, or −17 for K 3p. A shell may have gaps between its marks, so its centre is a mean and needn't be a level. Weight in a distant band can pull a mark far out, and the centre too.", "The shares of the highest filled and the lowest empty state are means over any states that are degenerate with them. Those within 0.3 eV can differ, since a flatter band nearby can outweigh that state.", "The rest of the states lies in shells that aren't named, such as most elements' outer s, or in no orbital, as between the atoms. Most metals' empty p shells aren't projected on, so their neighbours' counts and shares take in part of that weight.", "The d shell of Sc is wide enough to take in part of the neighbours' states, so its weight in the filled states can be too high.", "The remaining notes are on the crystal's structure and ground state.", "The gap in r²SCAN is typically 20 to 30% too narrow, by our tests."], "structure": {"cell": {"a": 5.244, "c": 7.539}, "sites": [["K", "1a", 0, 0, 0], ["Sc", "1b", 0, 0, 0.5], ["S", "2d", "1/3", "2/3", 0.2626], ["O", "2d", "1/3", "2/3", 0.0712], ["O", "6i", 0.1805, 0.8195, 0.3323]], "relaxed_in": "r²SCAN", "starting_structure": "a calculated one from the Materials Cloud three-dimensional crystals database, as copied in the data set Massive Atomic Diversity"}, "values": {"filled_shells": {"K 3p": {"electrons_per_atom": 6.0, "centre_eV": -10.78, "lower_mark_eV": -10.9, "upper_mark_eV": -10.7}, "Sc 3d": {"electrons_per_atom": 1.2, "centre_eV": -4.16, "lower_mark_eV": -8.4, "upper_mark_eV": -0.8}, "S 3p": {"electrons_per_atom": 1.2, "centre_eV": -6.08, "lower_mark_eV": -7.0, "upper_mark_eV": -3.4}, "O 2p": {"electrons_per_atom": 4.9, "centre_eV": -2.77, "lower_mark_eV": -7.0, "upper_mark_eV": -0.3}}, "shares_within_0.3_eV_of_the_valence_band_top_percent": {"O 2p": 98, "the rest": 1}, "shares_within_0.3_eV_of_the_conduction_band_bottom_percent": {"Sc 3d": 86, "S 3p": 5, "O 2p": 5, "the rest": 5}, "shares_of_the_highest_filled_state_percent": {"O 2p": 98, "Sc 3d": 1, "the rest": 1}, "shares_of_the_lowest_empty_state_percent": {"Sc 3d": 85, "S 3p": 6, "O 2p": 3, "the rest": 6}}, "ground_state": {"method": "r²SCAN", "program": "our DFT code", "energy_above_hull_meV_per_atom": 13, "magnetic_order": "none"}, "notes_on_the_results": {"notes": ["The highest energy at which K 3p holds most of the states is −10.73 eV, and the next band begins 1.00 eV above that.", "The remaining notes are on the crystal's structure and ground state.", "The crystal lies 13 meV per atom above another structure of this formula, one from the Materials Project in space group C2/m."]}, "run_times": {"this_property": ["Our DFT code, r²SCAN single point with density of states (12 atoms, 144 k-points, 1,152-point k-mesh for the density of states): 13 s on 16 vCPUs (AMD EPYC)."]}}